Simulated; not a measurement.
{"formula": "OsSbS", "space_group": "P2_1/c", "property": "surface energy and band edges", "of": {"face": "(0 1 0)", "termination": "SbS, with Os at 0.73 Å beneath it as cut"}, "method": {"name": "r²SCAN on a slab, with HSE06 for the band edges that are marked so", "program": "dft", "known_error": "In our tests on ten faces, ionisation energies were on average 0.4 eV off in HSE06 and 0.8 in r²SCAN, and up to 1.1 and 1.7 too low (MgO), and seven faces' affinities 0.3 and 0.4 eV off on average, and up to 0.9 and 1.2; the surface energy is untested."}, "notes": ["The band edges are the crystal's own, and leave out the face's states in the gap.", "The slab is bare and stoichiometric. A learned potential (PET-OMat) chose its cut and starting positions, from which r²SCAN relaxed it, with its middle held. A reconstruction may have been missed.", "The values leave out spin–orbit coupling.", "The remaining notes are on the crystal's structure and ground state.", "The gap in r²SCAN is typically 20 to 30% too narrow, by our tests."], "structure": {"cell": {"a": 6.243, "b": 6.164, "c": 6.252, "beta": 111.48}, "sites": [["Os", "4e", 0.2044, 0.0132, 0.1978], ["Sb", "4e", 0.3509, 0.6296, 0.1277], ["S", "4e", 0.1466, 0.1323, 0.8197]], "relaxed_in": "r²SCAN", "starting_structure": "a calculated one from the Materials Project", "slab": {"atoms": 36, "thickness_A": 18.5, "surface_cell": {"a": 6.25, "b": 6.24, "gamma": 68.5}}}, "values": {"surface_energy_J_per_m2": 1.23, "ionisation_energy_eV": 5.21, "electron_affinity_eV": 3.86, "ionisation_energy_hse06_eV": 5.49, "electron_affinity_hse06_eV": 3.58, "gap_at_face_eV": 0.36, "filled_surface_states_above_valence_top_eV": 0.29, "empty_surface_states_below_conduction_bottom_eV": 0.69, "tensile_surface_stress_averaged_over_directions_N_per_m": 0.7, "outer_atoms_move_out_from_slab_middle_A": {"S": 0.01, "Sb": 0.11}}, "ground_state": {"method": "r²SCAN", "program": "dft", "energy_above_hull_meV_per_atom": 0, "magnetic_order": "none"}, "notes_on_the_results": {"notes": ["The band edges in HSE06 rest on its gap for the crystal, of 1.91 eV. In our tests on eight semiconductors of Ru or Ir, HSE06's gaps were 0.3 eV wider than measured on average, and r²SCAN's were the nearer in six.", "The cut breaks 5.5 Os–S (2.38 Å) and 5.5 Os–Sb (2.63 Å) bonds per nm², besides 5.5 Sb–S (3.37 Å) contacts, for the two new faces together."]}, "run_times": {"this_property": ["The learned potential PET-OMat, first guess at the structure, which DFT may not use (12 atoms): 10 s on 4 vCPUs (AMD EPYC).", "The learned potential PET-OMat, screening and relaxations of candidate slabs, 4 runs (at most 128 atoms): from 36 s (1 face) to 2.9 min (14 faces) on 16 vCPUs, summing to 5.0 min.", "r²SCAN relaxation in a fixed cell, 10 runs (cell with vacuum): from 9 s (24 atoms, 9 k-points, 5 steps) to 52 s (36 atoms, 36 k-points, 4 steps) on 16 vCPUs (AMD EPYC), summing to 4.5 min.", "r²SCAN single point, 11 runs: from 12 s (24 atoms, 25 k-points, cell with vacuum) to 71 s (36 atoms, 81 k-points, cell with vacuum) on 16 vCPUs (AMD EPYC), summing to 4.8 min.", "r²SCAN single point, 5 runs: from 15 s (12 atoms, 150 k-points) to 23 s (24 atoms, 16 k-points, cell with vacuum) on 4 vCPUs (AMD EPYC), summing to 95 s.", "r²SCAN single point with band energies, 2 runs (36 atoms, 25 k-points, cell with vacuum): 34 s (bands at 16 k-points) and 49 s (bands at 20 k-points) on 16 vCPUs (AMD EPYC).", "r²SCAN single point with band energies, 2 runs (12 atoms, bands at 1 k-point): 9 s (36 k-points) and 10 s (72 k-points) on 4 vCPUs (AMD EPYC).", "HSE06 single point with band energies (12 atoms, 72 k-points, bands at 4 k-points): 29 s on 16 vCPUs (AMD EPYC).", "HSE06 single point, 4 runs (24 atoms, cell with vacuum): from 43 s (9 k-points) to 1.9 min (16 k-points) on 16 vCPUs (AMD EPYC), summing to 4.7 min.", "Together these used 5.7 vCPU-hours.", "These runs were for 4 cuts of its faces together."]}}